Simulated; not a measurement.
{"formula": "Pb3BiV3O12", "space_group": "Cc", "property": "the band gap in the modified Becke–Johnson potential, a semilocal stand-in for a hybrid", "method": {"name": "the mBJ potential, starting from the crystal as relaxed in r²SCAN", "program": "VASP 6.6.1", "run_in": "mBJ", "in_general": "Tran and Blaha's potential (2009) is made for gaps. It is self-consistent on the ground state's structure and magnetic order, without spin–orbit coupling. In our tests against measured gaps, it erred by 0.2 eV without bias for 29 common s–p semiconductors, where r²SCAN was 0.55 too low. mBJ averaged 0.7 too low for wide-gap insulators, 0.4 for empty d shells and 1.3 for copper(I). Open d shells can be far off. VASP gives the potential and its levels, and our own scripts find the band edges.", "caveats": ["The authors of mBJ fitted its two parameters to the measured band gaps of 23 solids, and this crystal may have been among them.", "The real crystal is cubic, with Pb and Bi mixed on one site. This is an ordered model of it."]}, "values": {"band_gap_in_mBJ_in_eV": 2.9, "excess_of_the_least_direct_gap_over_the_band_gap_in_mBJ_in_eV": 0.07}, "structure": {"cell": {"a": 10.793, "b": 15.259, "c": 9.339, "beta": 125.29}, "sites": [["Pb", "4a", 0, -0.0011, 0], ["Pb", "4a", 0.0828, 0.4217, 0.3463], ["Pb", "4a", 0.0958, 0.2506, 0.6848], ["Bi", "4a", 0.3375, 0.1646, 0.3456], ["V", "4a", 0.2526, 0.3719, 0.0987], ["V", "4a", 0.3135, 0.0628, 0.9693], ["V", "4a", 0.4429, 0.3104, 0.7148], ["O", "4a", 0.0514, 0.1165, 0.1912], ["O", "4a", 0.068, 0.3469, 0.9228], ["O", "4a", 0.1491, 0.0799, 0.7709], ["O", "4a", 0.2529, 0.3288, 0.5703], ["O", "4a", 0.2594, 0.4041, 0.2769], ["O", "4a", 0.2826, 0.0776, 0.1304], ["O", "4a", 0.3141, 0.4564, 0.037], ["O", "4a", 0.3626, 0.2798, 0.1536], ["O", "4a", 0.3806, 0.0427, 0.4876], ["O", "4a", 0.4449, 0.1335, 0.9941], ["O", "4a", 0.4794, 0.2067, 0.6742], ["O", "4a", 0.4879, 0.3211, 0.9214]], "relaxed_in": "r²SCAN", "starting_structure": "a calculated one from the Materials Project"}, "notes_on_the_results": {"notes": ["Band gap in mBJ, by VASP, on the structure that r²SCAN gave: 2.90 eV, indirect, from the zone-boundary point k = (1, 0, −0.5) to the zone-boundary point k = (0, 1, 0). The least direct gap is 2.97 eV, at a point near k = (0.04, 1, −0.43). Here k is in the reciprocal axes of the conventional cell.", "The potential's strength c, which follows from the cell's mean of |∇ρ|/ρ, is 1.41. Becke and Johnson's own potential has c = 1.", "Band gap in r²SCAN itself, by our DFT code in the ground state: 2.87 eV, indirect, from the zone-boundary point k = (1, 0, −0.5) to a point near k = (0, 0.5, 0)."]}, "run_times": {"this_calculation": ["VASP, mBJ ground state and band-edge search (38 atoms, 3×3×3 k-mesh): 60 min on 16 vCPUs (Intel Xeon)."]}}